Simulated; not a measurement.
{"formula": "Sr2Ir4ZnGe3", "space_group": "P-4m2", "property": "plasma frequency and Fermi velocity", "method": {"name": "r²SCAN", "program": "The DFT code and BoltzTraP2 26.3.1", "known_error": "In our tests on 28 metals, its plasma frequencies missed the measured ones by 13% in the median and were mostly too high, most of all in the magnets Fe and FeSn, at 1.7 and 2.6 times the measured."}, "notes": ["BoltzTraP2 interpolated the bands from 126 irreducible k-points. The sums over the Fermi surface are at 300 K, without spin–orbit coupling. The plasma frequency is Drude's, unscreened. All electrons are taken to have one mean free path λ, which isn't calculated. Correlations that make electrons heavier are left out."], "structure": {"cell": {"a": 4.254, "c": 10.307}, "sites": [["Sr", "2g", 0, 0.5, 0.2518], ["Ir", "1a", 0, 0, 0], ["Ir", "1b", 0.5, 0.5, 0], ["Ir", "2g", 0, 0.5, 0.6308], ["Zn", "1c", 0.5, 0.5, 0.5], ["Ge", "1d", 0, 0, 0.5], ["Ge", "2g", 0, 0.5, 0.874]], "relaxed_in": "r²SCAN", "starting_structure": "a calculated one from the Alexandria database"}, "values": {"plasma_frequency_eV": 3.58, "rms_fermi_velocity_1e5_m_per_s": 5.22, "resistivity_times_mean_free_path_1e-16_ohm_m2": 20.4, "lowest_plasma_frequency_eV": 2.91, "highest_plasma_frequency_eV": 3.87, "resistivity_times_mean_free_path_along_best_axis_1e-16_ohm_m2": 17.4, "resistivity_times_mean_free_path_along_worst_axis_1e-16_ohm_m2": 31.1}, "ground_state": {"method": "r²SCAN", "program": "dft", "energy_above_hull_meV_per_atom": 7, "magnetic_order": "none"}, "notes_on_the_results": {"notes": ["The plasma frequency is 3.87 eV in the ab plane and 2.91 along c, with a root mean square of 3.58. On their own k-mesh, these sums have 0.34 states per eV and atom at the Fermi level.", "The resistivity times λ is 17.4 × 10⁻¹⁶ Ω m² in the ab plane and 31.1 along c, with a harmonic mean of 20.4."]}, "run_times": {"this_property": ["r²SCAN single point with band energies (10 atoms, 256 k-points, bands at 50 k-points): 34 s on 4 vCPUs (AMD EPYC).", "r²SCAN single point with band energies, 2 runs (10 atoms, 256 k-points): 15 s (bands at 126 k-points) and 33 s (bands at 320 k-points) on 16 vCPUs (AMD EPYC).", "BoltzTraP2, band interpolation and Boltzmann transport, 2 runs (10 atoms, 9 bands): 4 s (126 irreducible k-points) and 5 s (50 irreducible k-points) on 4 vCPUs (AMD EPYC).", "Together these used 16 vCPU-minutes."]}}